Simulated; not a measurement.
{"formula": "GdSb", "space_group": "Fm-3m", "property": "Bader charges", "method": {"name": "r²SCAN+rVV10, with Bader's analysis of the density", "program": "our DFT code", "known_error": "In our tests on over 100 crystals, our DFT code's and VASP's mean charges of an element differed by 0.01 e in the median, and by about 0.3 e at most, in perchlorates, where our DFT code's match a calculation with all the electrons."}, "notes": ["A Bader charge is not an oxidation state: in a salt it's usually smaller, and in an alloy it also counts how the atoms share the space.", "Our own script averages the atoms' charges, and gives any maximum of the density on a bond between two like atoms of a non-metal or metalloid to those atoms.", "Electrons between the atoms, as in an electride, count as an atom's unless the density has a maximum there.", "The values leave out spin–orbit coupling."], "caution": "The crystal's structure or ground state is in some doubt; see the notes after the results.", "structure": {"cell": {"a": 6.236}, "sites": [["Gd", "4a", 0, 0, 0], ["Sb", "4b", 0.5, 0.5, 0.5]], "relaxed_in": "r²SCAN+rVV10", "starting_structure": "a measured one from the Crystallography Open Database"}, "values": {"mean_charges_e": {"Gd": 1.61, "Sb": -1.61}, "mean_basin_volumes_Å3": {"Gd": 19.3, "Sb": 41.3}}, "ground_state": {"method": "r²SCAN+rVV10", "program": "our DFT code", "energy_above_hull_meV_per_atom": 0, "magnetic_order": "antiferromagnetic"}, "notes_on_the_results": {"notes": ["The remaining notes are on the crystal's structure and ground state.", "r²SCAN+rVV10 can choose the wrong magnetic order in a metal."]}, "run_times": {"this_property": ["Our DFT code, r²SCAN+rVV10 single point with Bader charges (4 atoms, 1,728 k-points, spin-polarised): 18 s on 16 vCPUs (AMD EPYC)."]}}